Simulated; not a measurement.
{"formula": "YNi4In6", "space_group": "I-42m", "property": "relaxed structure and formation energy", "method": {"name": "r²SCAN", "program": "dft", "known_error": "On alloys and other crystals with few anions or none in our tests, it missed measured formation enthalpies by 0.05 eV per atom and volumes by 1.5% on average. Its competing phases and elements may have used any of our builds. Put on one zero, their energies agreed within 0.13 meV per atom in nine of ten, but about one magnetic run in fifty ended in another state."}, "notes": ["A learned potential took the relaxation's first steps, and DFT finished it. No distortion of lower symmetry was looked for, except any that an order of spins or orbitals brings, so the crystal may be unstable against one.", "The hull is built from a list of measured and predicted phases of these elements, in the same method. Most of those were relaxed by a learned potential and then loosely by DFT, which in a few left the potential's cell as it was.", "In our tests the cohesive energies of 22 transition metals missed by 0.4 eV per atom on average, and a compound carries its elements' errors in proportion.", "The states at the Fermi level are averaged over about 0.1 eV.", "A label such as In1 counts that element's sites, in the structure's order.", "The formation energy is relative to hcp Y (ferromagnetic in r²SCAN, unlike the real metal; the moments lower that metal by about 40 meV per Y atom), ferromagnetic fcc Ni and tetragonal In.", "Our list of phases has no other structure of this formula, so none was compared."], "values": {"formation_energy_eV_per_atom": -0.34, "energy_above_hull_meV_per_atom": 0, "cohesive_energy_eV_per_atom": 3.72, "band_gap_eV": 0.0, "states_at_fermi_level_per_eV_per_atom": 0.28, "unenhanced_sommerfeld_coefficient_mJ_per_K2_per_mol_of_atoms": 0.66, "density_g_per_cm3": 8.04, "volume_Å3_per_atom": 19.01, "magnetic_order": "none", "dimensions_of_bonding": 3, "is_polar": false, "nearest_neighbours_Å": {"Ni–In": 2.55, "Ni–Ni": 2.55, "Y–Ni": 3.2}, "neighbours": {"Y": "4 Ni at 3.20 Å and 12 In (4 at 3.22, 4 at 3.32 and 4 at 3.61 Å)", "Ni": "2 Ni at 2.55 Å, 6 In (1 at 2.55, 2 at 2.56 and 3 at 2.66 Å) and 1 Y at 3.20 Å [1 more Ni at 3.10 Å]", "In1": "4 Ni at 2.56 Å, 4 In at 3.16 Å and 2 Y at 3.32 Å", "In2": "4 Ni (1 at 2.55 and 3 at 2.66 Å), 7 In (2 at 3.16, 1 at 3.36 and 4 at 3.53 Å) and 2 Y at 3.22 and 3.61 Å"}, "lowest_mixture_of_other_formulas": [{"formula": "Ni2In3", "space_group": "P-3m1", "share_of_atoms": 0.455, "formation_energy_eV_per_atom": -0.223, "structure_is_from": "the Materials Project"}, {"formula": "YNiIn2", "space_group": "Cmcm", "share_of_atoms": 0.364, "formation_energy_eV_per_atom": -0.535, "structure_is_from": "the Materials Project"}, {"formula": "NiIn", "space_group": "P6/mmm", "share_of_atoms": 0.182, "formation_energy_eV_per_atom": -0.222, "structure_is_from": "the Materials Project"}], "energy_above_that_mixture_meV_per_atom": -4}, "structure": {"cell": {"a": 6.631, "c": 9.511}, "sites": [["Y", "2a", 0, 0, 0], ["Ni", "8i", 0.1655, 0.1655, 0.4316], ["In", "4c", 0, 0.5, 0], ["In", "8i", 0.1793, 0.1793, 0.7109]], "relaxed_in": "r²SCAN", "before_relaxation": {"source": "a calculated one from the Alexandria database", "space_group": "I-42m", "cell": {"a": 6.704, "c": 9.618}, "sites": [["Y", "2a", 0, 0, 0], ["Ni", "8i", 0.1653, 0.1653, 0.432], ["In", "4c", 0, 0.5, 0], ["In", "8i", 0.1794, 0.1794, 0.7118]]}}, "notes_on_the_results": {"notes": ["The relaxed crystal is itself among the listed phases, one from Alexandria.", "No lower state came from starting with parallel spins."]}, "run_times": {"relaxation_and_ground_state": ["The learned potential PET-OMat, first guess at the structure, which DFT may not use (11 atoms): 8 s on 4 vCPUs (Intel Xeon).", "r²SCAN single point, 5 runs (11 atoms): from 15 s (200 k-points, light settings) to 32 s (432 k-points) on 4 vCPUs (AMD EPYC), summing to 2.2 min.", "r²SCAN relaxation (11 atoms, 200 k-points, 5 steps): 11 s on 16 vCPUs (AMD EPYC).", "r²SCAN single point with band energies (11 atoms, 200 k-points, bands at 106 k-points): 15 s on 16 vCPUs (AMD EPYC).", "Together these used 16 vCPU-minutes."]}}